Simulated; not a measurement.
{"formula": "CsErZnTe3", "space_group": "Cmcm", "property": "the gap in a hybrid made for molecules, with unscreened exchange at long range", "method": {"name": "a long-range corrected hybrid, starting from the crystal as relaxed in r²SCAN+rVV10", "program": "dft", "settings": {"hybrid": "CAM-B3LYP"}, "run_in": "CAM-B3LYP", "as_run": ["The DFT code calculated the crystal as relaxed in r²SCAN+rVV10, with no atom moved, in CAM-B3LYP, which has 19% exact exchange at short range and 65% at long range, with parameters fitted to molecules."], "in_general": "CAM-B3LYP (Yanai et al., 2004) and LC-ωPBE (Vydrov and Scuseria, 2006) lack a crystal's screening. Spin–orbit coupling and zero-point motion are left out. Allowing for those, in our tests CAM-B3LYP's gaps were 1 to 3 eV too wide in semiconductors and main-group oxides, and LC-ωPBE's 4 to 5, reaching 5 and 7 with partly filled d shells. CAM-B3LYP was within about 1 eV in alkali halides and alkaline-earth fluorides. The DFT code gives the levels and the moments. Our own scripts find the band edges, taking levels between the k-mesh's points from a like hybrid of shorter range.", "caveats": ["The 4f electrons of Er are held in the core, so these bands lack their levels, some of which may really lie inside a gap.", "Spin–orbit coupling, which is left out, may narrow this gap. In our tests on 257 tellurides, pooled over methods from PBE and r²SCAN to hybrids and G₀W₀, it took 0.2 eV off the gap in the median, and up to 0.6.", "Our PAW files hold the 4f electrons of Er in the core, as those of a trivalent ion, so its 4f moments and levels are left out unless a method treats that shell by name."]}, "notes": ["The DFT code calculated the crystal as relaxed in r²SCAN+rVV10, with no atom moved, in CAM-B3LYP, which has 19% exact exchange at short range and 65% at long range, with parameters fitted to molecules.", "The 4f electrons of Er are held in the core, so these bands lack their levels, some of which may really lie inside a gap."], "structure": {"cell": {"a": 4.353, "b": 16.746, "c": 11.537}, "sites": [["Cs", "4c", 0, 0.2552, 0.25], ["Er", "4a", 0, 0, 0], ["Zn", "4c", 0, 0.5402, 0.25], ["Te", "4c", 0, 0.942, 0.25], ["Te", "8f", 0, 0.3779, 0.5555]], "relaxed_in": "r²SCAN+rVV10", "starting_structure": "a measured one from the Crystallography Open Database"}, "values": {"band_gap_by_CAM-B3LYP_in_eV": 4.62}, "notes_on_the_results": {"notes": ["Band gap (CAM-B3LYP): 4.62 eV, direct, at Γ. Spin–orbit coupling, which is left out, may narrow this gap. In our tests on 257 tellurides, pooled over methods from PBE and r²SCAN to hybrids and G₀W₀, it took 0.2 eV off the gap in the median, and up to 0.6. r²SCAN+rVV10's own gap is 1.71 eV, and direct."]}, "run_times": {"this_calculation": ["CAM-B3LYP single point (12 atoms, 24 k-points): 1.7 min on 16 vCPUs (AMD EPYC).", "The DFT code, double-range-separated hybrid single point with band energies (12 atoms, 24 k-points, bands at 3 k-points): 2.6 min on 16 vCPUs (Intel Xeon).", "Together these used 69 vCPU-minutes."]}}